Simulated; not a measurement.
{"formula": "SbPO4", "space_group": "P2_1/m", "property": "point defect", "of": {"defect": "interstitial O"}, "method": {"name": "r²SCAN+rVV10 supercell at one k-point, searched from several starting structures in PBEsol, relaxed in VASP, given its energies by single points in our DFT code, corrected for its size, and set against HSE06's band edges", "program": "VASP 6.6.1 for the supercells' structures, with our DFT code for their energies, our DFT code for the band edges and the permittivity, and pydefect 0.10.1 for the correction", "known_error": "This sort of defect wasn't checked systematically, but donors' levels deeper than 0.1 eV were 0.4 eV from measured ones on average, and anion vacancies' 0.6 eV; formation energies were 0.5 eV off for Schottky and Frenkel pairs, nearly all in halides, and a like calculation of neutral oxygen vacancies was 0.8 eV off. All those tests but the oxygen vacancies' had VASP's energies for the supercells, and not our DFT code's. The cells weren't relaxed again in our DFT code, which would usually change the energies only slightly."}, "notes": ["Charges from +2 to −2 were calculated, in a supercell of 48 atoms whose images lie 9.5 Å apart. There, at one mean-value k-point, away from Γ, VASP relaxed 16 defect structures with PBEsol, and then, with r²SCAN+rVV10, the best at each charge that the defect held. A relaxation stops, often at its first step in the second functional, once it is predicted to gain under 4 meV more in the first or 8 meV in the second, and that gain is counted. One that runs out of steps may have up to 50 meV left. The size correction (after Kumagai and Oba) uses a static permittivity of 6 to 33 by axis.", "The remaining notes are on the crystal's structure and ground state.", "The gap in r²SCAN+rVV10 is typically 20 to 30% too narrow, by our tests."], "caution": "Some of these results are doubtful; see the notes after them.", "structure": {"cell": {"a": 4.728, "b": 6.761, "c": 5.069, "beta": 94.91}, "sites": [["Sb", "2e", 0.2044, 0.25, 0.1733], ["P", "2e", 0.7227, 0.25, 0.6083], ["O", "2e", 0.3948, 0.25, 0.5523], ["O", "2e", 0.8277, 0.25, 0.3251], ["O", "4f", 0.1758, 0.5698, 0.2301]], "relaxed_in": "r²SCAN+rVV10", "starting_structure": "a calculated one from the Materials Project"}, "values": {"host_band_gap_eV": 5.46, "stable_charges": null, "transition_levels": [{"charges": "+2/0", "above_valence_band_eV": 0.71, "below_conduction_band_eV": 4.75}, {"charges": "0/-1", "above_valence_band_eV": 2.46, "below_conduction_band_eV": 3.0}, {"charges": "-1/-2", "above_valence_band_eV": null, "below_conduction_band_eV": null}], "formation_energy_with_fermi_level_at_valence_band_top_eV": {"+2": null, "+1": 1.99, "0": 2.58, "-1": 5.04, "-2": null}, "formation_energy_with_fermi_level_in_mid_gap_eV": null, "growth_for_these_energies": {"favours_the_defect": "most", "chemical_potentials_from_elements_at_0_K_eV": {"O": -1.51}, "in_equilibrium_with": ["solid SbO(PO₄) from the Materials Project"]}, "opposite_growth": {"chemical_potentials_from_elements_at_0_K_eV": {"O": -3.07}, "in_equilibrium_with": ["elemental Sb", "solid Sb₂P₄O₁₃ (structure by analogy)"], "adds_to_formation_energy_eV": 1.55}, "unpaired_electrons": {"+2": 0, "0": 0, "-1": 1, "-2": 0}}, "ground_state": {"method": "r²SCAN+rVV10", "program": "our DFT code", "energy_above_hull_meV_per_atom": 0, "magnetic_order": "none"}, "notes_on_the_results": {"notes": ["Aligned by the mean electrostatic potential, HSE06's valence-band top lies 0.52 eV below r²SCAN+rVV10's, and its conduction-band bottom 0.38 eV above r²SCAN+rVV10's, whose gap is 4.56 eV with the supercell's settings. These values leave out spin–orbit coupling, which narrows the ground state's gap by 0.03 eV. Unless it is said below, a deep level stays put while those edges move, so its depth changes by that edge's shift.", "The formation energies and levels are from single points in our DFT code with r²SCAN+rVV10, at the same k-point, on the structures that VASP relaxed: the perfect cell's and the defect's at charges of +2, +1, 0, −1 and −2, and also as the trapped hole distorts it. The elements' energies are our DFT code's too, as the chemical potentials are. The structures, the spins, the orbitals that decide which states count and the relaxation that follows a capture are VASP's. So are r²SCAN's own gap and band edges above.", "The level (+2/0) takes more than one electron at once (negative U), and there the charge +1 lies 0.12 eV higher.", "At a charge of −2, it has 1 P at 1.71 Å and 1 Sb at 2.15 Å, and one O atom has moved 0.7 Å away from it. At a charge of −1, with one unpaired electron and 51% of the atoms' spin on one O and one Sb, it has 2 Sb at 2.03 Å. At a charge of 0, it has 1 Sb at 1.78 Å. At a charge of +2, it has 1 O at 1.47 Å, and 2 O atoms have moved 0.6 to 0.7 Å off their sites.", "From its element at 0 K, whatever else that would form, it costs 1.51 eV less.", "The following capture's numbers are only for information, and aren't settled, since the energy of one of its two charges isn't. At a charge of −1 the defect can capture an electron from the conduction-band bottom, which frees 2.98 eV. Its luminescence isn't settled, since with the atoms held the charge of −2 came out below its relaxed state, so these numbers are only for information. The relaxation is −0.12 eV within the cell, and 0.53 eV with the correction for its size, which would put the emission's peak at 2.45 eV.", "At a charge of +2 at least one starting structure didn't settle, or rearranged the whole cell, and is left out.", "At a charge of −2 the search missed a lower structure, that of the next charge, so its energy and levels aren't settled. That charge may be the lowest in mid-gap, so the energy there isn't settled.", "These numbers aren't settled, and are only for information. The charges that came out stable are +2, 0, −1 and −2. With the Fermi level at the valence-band top, the formation energy came out at 7.52 eV at a charge of −2. Counted from the valence-band top, the runs put the level (−1/−2) at 2.48 eV.", "O₂ is taken as no richer than at 1000 K and 1 bar, and all else is at 0 K. With the Fermi level less than 0.43 eV below the conduction-band bottom its energy is below zero, so it would form until it had pushed the Fermi level back.", "Each charge's spin was chosen at a k-point that splits degenerate levels, and in PBEsol unless another came close there, so a higher one may be the true one. Only its likeliest places were calculated, so a lower one may have been missed. Only the nearest neighbours are listed, so longer bonds may be left out. HSE06 often makes so wide a gap too narrow, by a few tenths of an eV or, in the widest, by over 2 eV, so levels may lie further from one edge or both than is given, and one just inside the true gap may be missed. The edges' error also passes into the formation energies of charged states, and of those with a shallow or localised carrier.", "At one or more charges, the potentials at the distant atoms, on which the correction for the supercell's size is aligned, disagree among themselves. So that correction is unusually uncertain there, and the values that it's likeliest to spoil aren't given."]}, "run_times": {"this_property": ["Our DFT code, r²SCAN single point, 2 runs (12 atoms): 7 s (60 k-points) and 16 s (240 k-points) on 4 vCPUs (AMD EPYC).", "Our DFT code, r²SCAN single point with band energies (12 atoms, 60 k-points, bands at 128 k-points): 8 s on 16 vCPUs (AMD EPYC).", "Our DFT code, r²SCAN single point with band energies, 2 runs (12 atoms): 8 s (108 k-points, bands at 4 k-points) and 10 s (60 k-points, bands at 29 k-points) on 4 vCPUs (AMD EPYC).", "Our DFT code, HSE06 single point with band energies (12 atoms, 45 k-points, bands at 6 k-points): 54 s on 16 vCPUs (AMD EPYC).", "Our DFT code, r²SCAN DFPT Γ-point phonons, permittivity and Born charges with their ground state (12 atoms, 60 k-points, further k-points of its own for the field's response): 22 s on 16 vCPUs (AMD EPYC).", "pydefect, finite-size charge corrections, 27 runs: 1 to 5 s each on 4 vCPUs, summing to 68 s.", "Our DFT code, r²SCAN+rVV10 single point, 7 runs (1 k-point): from 20 s (49 atoms, charged cell) to 39 s (49 atoms, spin-polarised, charged cell) on 4 vCPUs (Intel Xeon), summing to 3.1 min.", "Our DFT code, r²SCAN+rVV10 single point with band energies, 2 runs (12 atoms, 108 k-points): 11 s (bands at 4 k-points) and 19 s (bands at 14 k-points) on 4 vCPUs (Intel Xeon).", "Its runs, timed or not, include those on the perfect crystal, and any on an element, but not those behind its hull of competing phases."]}}